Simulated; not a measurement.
{"formula": "Ag2PtF6", "space_group": "R-3", "property": "effective masses", "method": {"name": "r²SCAN+rVV10 without spin–orbit coupling or phonons, as the bare bands' conductivity masses, averaged over each edge's carriers at 300 K", "program": "The DFT code and BoltzTraP2 26.3.1"}, "notes": ["A carrier's mass is the harmonic mean over directions.", "The distance to the next band is the least at one k-point, among the states within 0.1 eV of the edge.", "Coordinates of k are in the reciprocal axes of the conventional cell.", "The remaining notes are on the crystal's structure and ground state.", "r²SCAN+rVV10 puts Cu's and Ag's filled d levels too high, so such a compound's gap is typically 1 to 2 eV too narrow, and can close."], "caution": "Some of these results are doubtful; see the notes after them.", "structure": {"cell": {"a": 6.052, "c": 11.534}, "sites": [["Ag", "6c", 0, 0, 0.2899], ["Pt", "3a", 0, 0, 0], ["F", "18f", 0.0412, 0.2926, 0.0879]], "relaxed_in": "r²SCAN+rVV10", "starting_structure": "a calculated one, made by putting other elements into a structure from the Materials Project or the Crystallography Open Database and relaxing it with the learned potential PET-OMat"}, "values": {"electron_mass_mₑ": 4.7, "electron_masses_by_direction_mₑ": {"in the ab plane": 4.9, "along c": 4.3}, "electron_density_of_states_mass_mₑ": 9.7, "effective_density_of_conduction_states_at_300_K_per_cm3": 7.5e+20, "conduction_bottom_at": "zone-boundary point k = (0, 0.5, 1)", "distance_to_the_next_conduction_band_eV": 0.14, "hole_mass_mₑ": 11, "hole_masses_by_direction_mₑ": {"in the ab plane": 8.5, "along c": 21}, "hole_density_of_states_mass_mₑ": 24, "effective_density_of_valence_states_at_300_K_per_cm3": 2.9e+21, "valence_top_at": "near k = (0.04, 0.5, 0.17)", "distance_to_the_next_valence_band_eV": 0.0}, "ground_state": {"method": "r²SCAN+rVV10", "program": "dft", "energy_above_hull_meV_per_atom": 0, "magnetic_order": "none"}, "notes_on_the_results": {"notes": ["The remaining notes are on the crystal's structure and ground state.", "The crystal's relaxation moved far from the starting structure."], "on_the_method": {"known_error": "We have no test on bands as narrow as its electrons' and holes', whose masses depend strongly on the functional, and whose real carriers often hop as small polarons."}}, "run_times": {"this_property": ["r²SCAN+rVV10 single point with band energies, 2 runs (9 atoms, 80 k-points): 6 s (bands at 1 k-point) and 14 s (bands at 90 k-points) on 4 vCPUs (AMD EPYC).", "r²SCAN+rVV10 single point with band energies, 4 runs (9 atoms, 80 k-points): from 6 s (bands at 131 k-points) to 9 s (bands at 320 k-points) on 16 vCPUs (AMD EPYC), summing to 31 s.", "BoltzTraP2, band interpolation and Boltzmann transport (9 atoms, 10 bands, 491 irreducible k-points): 13 s on 4 vCPUs (Intel Xeon).", "Together these used 10 vCPU-minutes."]}}